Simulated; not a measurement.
{"formula": "Y3Ag4Sn2Si2", "space_group": "Immm", "property": "plasma frequency and Fermi velocity", "method": {"name": "r²SCAN", "program": "The DFT code and BoltzTraP2 26.3.1", "known_error": "In our tests on 28 metals, its plasma frequencies missed the measured ones by 13% in the median and were mostly too high, most of all in the magnets Fe and FeSn, at 1.7 and 2.6 times the measured."}, "notes": ["BoltzTraP2 interpolated the bands from 1110 irreducible k-points. The sums over the Fermi surface are at 300 K, without spin–orbit coupling. The plasma frequency is Drude's, unscreened. All electrons are taken to have one mean free path λ, which isn't calculated. Correlations that make electrons heavier are left out."], "values": {"plasma_frequency_eV": 2.92, "rms_fermi_velocity_1e5_m_per_s": 5.54, "resistivity_times_mean_free_path_1e-16_ohm_m2": 35.2, "lowest_plasma_frequency_eV": 1.96, "highest_plasma_frequency_eV": 3.97, "resistivity_times_mean_free_path_along_best_axis_1e-16_ohm_m2": 20.5, "resistivity_times_mean_free_path_along_worst_axis_1e-16_ohm_m2": 68.0}, "structure": {"cell": {"a": 4.445, "b": 7.075, "c": 14.873}, "sites": [["Y", "2a", 0, 0, 0], ["Y", "4j", 0.5, 0, 0.3783], ["Ag", "8l", 0, 0.3027, 0.3446], ["Sn", "4i", 0, 0, 0.2183], ["Si", "4h", 0, 0.171, 0.5]], "relaxed_in": "r²SCAN", "starting_structure": "a calculated one from the Open Quantum Materials Database"}, "ground_state": {"method": "r²SCAN", "program": "dft", "energy_above_hull_meV_per_atom": 7, "magnetic_order": "none"}, "notes_on_the_results": {"notes": ["The plasma frequency is 3.97 eV along a, 2.44 along b and 1.96 along c, with a root mean square of 2.92. On their own k-mesh, these sums have 0.23 states per eV and atom at the Fermi level.", "The resistivity times λ is 20.5 × 10⁻¹⁶ Ω m² along a, 45.8 along b and 68.0 along c, with a harmonic mean of 35.2."]}, "run_times": {"this_property": ["r²SCAN single point with band energies, 7 runs (11 atoms, 192 k-points): from 12 s (bands at 77 k-points) to 40 s (bands at 1,110 k-points) on 16 vCPUs (AMD EPYC), summing to 2.3 min.", "BoltzTraP2, band interpolation and Boltzmann transport, 4 runs (11 atoms, 4 bands): from 3 s (77 irreducible k-points) to 7 s (1,110 irreducible k-points) on 4 vCPUs (Intel Xeon), summing to 17 s.", "Together these used 38 vCPU-minutes."]}}